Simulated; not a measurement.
{"formula": "K3DyV2O8", "space_group": "P-3m1", "property": "phonon spectrum", "method": {"name": "harmonic phonons by finite displacements in r²SCAN", "program": "Our DFT code for the forces and phonopy 4.13 for the interpolation, with our own scripts for the force constants and sums", "known_error": "In our tests of r²SCAN, 11 of 136 crystals with a measured structure had an imaginary mode, and in 7 crystals whose lowest mode was at 20i to 73i cm⁻¹, VASP's lay within 9 cm⁻¹ of it."}, "notes": ["The force constants are from frozen waves at 4 distinct wavevectors, on a superlattice that is at least 11 Å across.", "The LO–TO splitting is from Born charges and ε∞ found by perturbation theory in our DFT code with r²SCAN.", "The optical frequencies at Γ are without the shift of the longitudinal modes.", "The zone's boundary is listed only where a wave doubles the cell.", "The dispersion's lines are in the reciprocal axes of the conventional cell, and run from Γ up to the wave that doubles the primitive cell. A point with * is interpolated, which is least sure for the lowest branches, and can make a real mode imaginary. At ζ = 0 the longitudinal modes have their shift for that direction.", "A negative frequency is an imaginary one.", "Our tests of these vibrations against measurement had no crystal with a partly filled 4f shell in the core.", "The remaining notes are on the crystal's structure and ground state.", "Dy is calculated as trivalent, with its 4f electrons held in the core, so their moment and levels are left out. Its PAW file is pslibrary's, regenerated with an added f projector that was set by agreement with VASP.", "The gap in r²SCAN is usually too narrow, but the 4f levels that are left out, above all Pr's and Tb's, can really lie inside a wide gap, and make the real one narrower still."], "caution": "Some of these results are doubtful; see the notes after them.", "values": {"has_imaginary_modes": true, "most_imaginary_frequency_cm-1": -52, "most_imaginary_at": "A", "highest_frequency_cm-1": 1011, "optical_frequencies_at_gamma_cm-1": [26, 26, 33, 33, 76, 99, 99, 118, 118, 124, 124, 129, 129, 129, 148, 163, 163, 172, 172, 217, 223, 309, 309, 335, 335, 368, 377, 377, 378, 390, 390, 758, 758, 769, 769, 839, 908, 952, 966], "highest_longitudinal_frequency_at_gamma_cm-1": 1011, "frequencies_at_zone_boundary_cm-1": {"A": [-52, -52, 32, 32, 65, 65, 73, 77, 116, 116, 118, 119, 119, 127, 131, 131, 141, 141, 144, 159, 183, 183, 221, 243, 305, 305, 337, 337, 371, 375, 381, 381, 386, 386, 759, 759, 768, 768, 887, 907, 968, 1011], "L": [-15, 51, 52, 64, 71, 87, 90, 110, 115, 118, 119, 129, 133, 138, 146, 156, 159, 173, 173, 174, 178, 188, 188, 202, 294, 313, 319, 334, 351, 357, 368, 379, 390, 411, 761, 772, 786, 846, 861, 922, 959, 963], "M": [-12, 30, 38, 64, 75, 93, 94, 108, 109, 112, 118, 121, 129, 134, 141, 145, 150, 157, 181, 183, 184, 188, 194, 218, 293, 314, 319, 321, 360, 372, 378, 381, 382, 414, 762, 772, 780, 858, 863, 934, 949, 952]}, "dispersion_cm-1": {"(ζ, 0, 0)": {"ζ = 0": [0, 0, 0, 26, 33, 33, 38, 76, 99, 101, 118, 118, 124, 124, 129, 129, 138, 148, 163, 163, 172, 217, 223, 231, 309, 319, 335, 335, 368, 377, 378, 378, 390, 390, 758, 769, 769, 839, 901, 908, 952, 966], "ζ = 1/4*": [25, 25, 41, 51, 53, 77, 81, 87, 112, 113, 120, 123, 125, 126, 128, 131, 142, 149, 156, 172, 182, 194, 213, 234, 302, 317, 326, 330, 363, 375, 378, 384, 385, 399, 760, 770, 775, 846, 878, 927, 950, 959], "ζ = 1/2": [-12, 30, 38, 64, 75, 93, 94, 108, 109, 112, 118, 121, 129, 134, 141, 145, 150, 157, 181, 183, 184, 188, 194, 218, 293, 314, 319, 321, 360, 372, 378, 381, 382, 414, 762, 772, 780, 858, 863, 934, 949, 952]}, "(ζ, ζ, 0)": {"ζ = 0": [0, 0, 0, 26, 33, 33, 38, 76, 99, 101, 118, 118, 124, 124, 129, 129, 138, 148, 163, 163, 172, 217, 223, 231, 309, 319, 335, 335, 368, 377, 378, 378, 390, 390, 758, 769, 769, 839, 901, 908, 952, 966], "ζ = 1/3*": [-22, 35, 35, 82, 82, 101, 107, 107, 113, 116, 116, 123, 124, 140, 140, 151, 162, 162, 169, 175, 175, 180, 209, 209, 298, 314, 314, 324, 360, 361, 361, 391, 391, 414, 769, 769, 779, 861, 861, 931, 949, 949], "ζ = 1/2": [-12, 30, 38, 64, 75, 93, 94, 108, 109, 112, 118, 121, 129, 134, 141, 145, 150, 157, 181, 183, 184, 188, 194, 218, 293, 314, 319, 321, 360, 372, 378, 381, 382, 414, 762, 772, 780, 858, 863, 934, 949, 952]}, "(0, 0, ζ)": {"ζ = 0": [0, 0, 0, 26, 26, 33, 33, 76, 99, 99, 118, 124, 124, 127, 129, 129, 129, 154, 163, 163, 172, 172, 217, 270, 309, 309, 335, 335, 377, 377, 377, 378, 390, 390, 758, 758, 769, 769, 886, 908, 966, 1011], "ζ = 1/4*": [-41, -41, 22, 22, 49, 59, 59, 76, 104, 104, 118, 123, 123, 129, 129, 130, 137, 152, 152, 155, 179, 179, 216, 260, 307, 307, 336, 336, 374, 377, 379, 379, 388, 388, 759, 759, 769, 769, 886, 908, 967, 1011], "ζ = 1/2": [-52, -52, 32, 32, 65, 65, 73, 77, 116, 116, 118, 119, 119, 127, 131, 131, 141, 141, 144, 159, 183, 183, 221, 243, 305, 305, 337, 337, 371, 375, 381, 381, 386, 386, 759, 759, 768, 768, 887, 907, 968, 1011]}}, "density_of_states": {"bin_width_cm-1": 100, "percent_of_modes": [16, 36, 5, 20, 2, 0, 0, 7, 5, 7, 0], "percent_imaginary": 1.3}, "mean_frequency_cm-1": null, "zero_point_energy_meV_per_atom": null, "vibrational_entropy_J_per_K_mol_atoms": null, "isochoric_heat_capacity_J_per_K_mol_atoms": null}, "structure": {"cell": {"a": 5.918, "c": 7.52}, "sites": [["K", "1a", 0, 0, 0], ["K", "2d", "1/3", "2/3", 0.3182], ["Dy", "1b", 0, 0, 0.5], ["V", "2d", "1/3", "2/3", 0.7609], ["O", "2d", "1/3", "2/3", 0.9796], ["O", "6i", 0.1751, 0.8249, 0.679]], "relaxed_in": "r²SCAN", "starting_structure": "a calculated one from the Open Quantum Materials Database"}, "ground_state": {"method": "r²SCAN", "program": "our DFT code", "energy_above_hull_meV_per_atom": 6, "magnetic_order_without_4f_moments": "none"}, "notes_on_the_results": {"notes": ["There are imaginary modes at 3 of the 4 wavevectors that were calculated. The lowest calculated mode is 52i cm⁻¹ at A. It has 65% of its kinetic energy on O and 30% on K. So the crystal would distort at 0 K, unless zero-point motion prevents it. Heat can make such a structure stable, which harmonic phonons can't show.", "The sums over the modes don't count as values, since they need every mode to be real. With every imaginary mode, which is 1.3% of all, taken as a real one of the same size, the sums over the zone give a mean frequency of 318 cm⁻¹, a zero-point energy of 59.1 meV per atom, and at 298 K an entropy of 27.9 and a heat capacity of 19.8 J/(K·mol of atoms). The lowest gap in the spectrum runs from 270 to 293 cm⁻¹.", "The remaining notes are on the crystal's structure and ground state.", "The crystal lies 6 meV per atom above another structure of this formula, one built by analogy with a form of K₃NdV₂O₈, in space group P2_1/m."]}, "run_times": {"this_property": ["Our DFT code, r²SCAN single point, 15 runs (14 atoms, 4×4×4 k-mesh): 11 to 27 s each on 4 vCPUs (AMD EPYC), summing to 5.5 min.", "Our DFT code, r²SCAN single point, 34 runs (28 atoms, 32 k-points): 10 to 42 s each on 16 vCPUs (AMD EPYC), summing to 10 min.", "Our DFT code, r²SCAN DFPT permittivity and Born charges with their ground state (14 atoms, 48 k-points): 52 s on 16 vCPUs (AMD EPYC).", "phonopy, phonon spectrum and thermal properties from given force constants (14 atoms): 7 s on 4 vCPUs (Intel Xeon).", "phonopy, phonon density of states from given force constants (14 atoms): 3 s on 4 vCPUs (Intel Xeon).", "phonopy, phonon dispersion from given force constants (14 atoms): 1 s on 4 vCPUs (Intel Xeon).", "Together these used 3.4 vCPU-hours."]}}